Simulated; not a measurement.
{"formula": "SrIr2P2", "space_group": "P3_221", "property": "large polarons", "method": {"name": "r²SCAN, by Fröhlich's model and Feynman's solution of it, from the band masses, the Born charges and the vibrations at Γ", "program": "dft", "known_error": "In our tests on six simple semiconductors and halides, the electrons' coupling lay within 20% of the value that follows from measurements in five (listed by Devreese, arXiv:cond-mat/0004497) and was half of it in CuCl (whose measured phonon we took from memory), and holes, edges of d or f bands and compounds of Pb, Bi or Po weren't tested."}, "notes": ["Spin–orbit coupling is left out. Where an edge is made of the levels of Ir, other than s levels, it can change that carrier's mass severalfold, and the other values change with the mass.", "Masses are in electron masses, at the polar phonons' energy from each band edge, and α is the Fröhlich coupling. The model leaves out short-range forces, which can trap a carrier whatever its α.", "Here k is in the reciprocal vectors of the cell that is given.", "The remaining notes are on the crystal's structure and ground state.", "The ground state's two gaps alone don't show whether spin–orbit coupling has inverted the bands.", "With spin–orbit coupling a gap in r²SCAN is usually too narrow, unless the bands are inverted, so it needn't be nearer the real one than the gap without."], "caution": "Some of these results are doubtful; see the notes after them.", "structure": {"cell": {"a": 6.729, "c": 7.11}, "sites": [["Sr", "3a", 0.3997, 0, "2/3"], ["Ir", "3a", 0.8707, 0, "2/3"], ["Ir", "3b", 0.4902, 0, "1/6"], ["P", "6c", 0.1232, 0.7839, 0.0422]], "relaxed_in": "r²SCAN", "starting_structure": "a calculated one from the Materials Project"}, "values": {"electron_frohlich_coupling": null, "electron_polaron_binding_meV": null, "electron_polaron_mass_m_e": null, "hole_frohlich_coupling": 0.144, "hole_polaron_binding_meV": 4.0, "hole_polaron_mass_m_e": 0.49, "mean_longitudinal_polar_phonon_meV": 28}, "ground_state": {"method": "r²SCAN", "program": "dft", "energy_above_hull_meV_per_atom": 0, "magnetic_order": "none"}, "notes_on_the_results": {"notes": ["ε∞ is 32.72 and ε₀ is 45.7, and 1/ε∞ − 1/ε₀, as a mean over directions, is 0.00865. The longitudinal polar modes that screen most lie between 14 and 56 meV. One mean stands for them only roughly.", "Electrons, at a point near k = (0.25, 0, 0.1): the conductivity mass is 0.64, and α uses ⟨√m⟩² = 0.70. Summed over the polar modes, α is 0.17, and with a mean phonon of 28 meV the length √(ħ/2mω) is 14.0 Å. The polaron is bound by 4.6 meV, and its mass is 0.67. With the band's anisotropy, the coupling is taken to add to the polaron's mass as α = 0.18 would in a round band. By direction and band, the masses run from about 0.44 to 1.6 or more, so one mass stands for them only roughly. None of these numbers for the electrons counts as a value, since in r²SCAN another valley at a point near k = (0, 0.3, 0.21), or a flat stretch of the band, lies within 0.05 eV of their edge, and the model leaves that out.", "Holes, at a point near k = (0.25, 0, 0.1): the conductivity mass is 0.47, and α uses ⟨√m⟩² = 0.52. Summed over the polar modes, α is 0.14, and with a mean phonon of 28 meV the length √(ħ/2mω) is 16.2 Å. The polaron is bound by 4.0 meV, and its mass is 0.49. With the band's anisotropy, the coupling is taken to add to the polaron's mass as α = 0.16 would in a round band. By direction and band, the masses run from about 0.26 to 0.90 or more, so one mass stands for them only roughly.", "With so narrow a calculated gap, ε∞ and a light band's mass can be far off, and the polarons' values with them.", "Spin–orbit coupling may invert the bands, and these values, which leave it out, could then be far off.", "The remaining notes are on the crystal's structure and ground state.", "In r²SCAN, a gap as narrow as this crystal's is often half the real one, or less."]}, "run_times": {"this_property": ["r²SCAN DFPT Γ-point phonons, permittivity and Born charges with their ground state (15 atoms, 144 k-points, further k-points of its own for the field's response): 3.0 min on 16 vCPUs (AMD EPYC).", "r²SCAN single point with band energies (15 atoms, 5×5×5 k-mesh, bands at 197 k-points): 25 s on 16 vCPUs (AMD EPYC).", "r²SCAN single point with band energies, 3 runs (15 atoms, 5×5×5 k-mesh): from 17 s (bands at 1 k-point) to 33 s (bands at 22 k-points) on 4 vCPUs (AMD EPYC), summing to 75 s.", "Together these used 59 vCPU-minutes."]}}